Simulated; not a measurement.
{"material": "amorphous Si₆₅H₁₄N₁₁O₁₀ at 2.040 g/cm³", "family": "covalent amorphous films", "design": {"base": "Si", "second": "N", "second_percent": 11, "third": "O", "third_percent": 10, "fourth": "H", "fourth_percent": 14, "packing": 85}, "nominal_atomic_percent": {"H": 14.0, "N": 11.0, "O": 10.0, "Si": 65.0}, "method": "One cell of this glass, which learned potentials quenched from the melt and DFT then relaxed. One cell's values scatter about the glass's. Springs hindered gas molecules from forming while it was hot, and O from bonding to C or H. The density is an input. So fast a quench leaves far more dangling bonds than a real film has, and the composition may really crystallise or unmix. VASP then calculated the cells in r²SCAN+rVV10 at one k-point, without spin. A cell counts as relaxed if no force is over 0.15 eV/Å. A learned potential proposes how the ions follow a strain or a field, and directions in which it slides are pinned. That can leave one cell's modulus a fifth too high. The moduli are Voigt's averages, an upper bound. Neighbours are counted within 0.4 Å of the sum of their covalent radii but not across four-membered rings, and their means are over the atoms other than hydrogen. The mean bond length averages each kind of bond's median, and leaves out bonds to hydrogen. The formation energy is from the elements' crystals and molecules, whose runs had their own cutoff and k-meshes, with no correction. The electrons' responses are plain r²SCAN's. The spectrum is of independent electrons on a finer mesh, with the empty bands raised by HSE06's shift. The index is at 633 nm, from ε∞ in a finite field, with that spectrum's dispersion. A defect's absorption can pull a cell's index below √ε∞.", "check_against_measurements": {"summary": "Against measurements on deposited films, at their measured densities, this method's mean error, and its root-mean-square error in a change, were: Young's modulus 15% high and 31% (9 cases, and 4 with no value); index 31% high and 76% (10 cases, and 7 with no value); dielectric constant κ 4% low and 23% (13 cases, and 1 with no value). Over amorphous materials of all sorts, they were 1% high and 2% for 50 bond lengths, and 1% high and 13% for 53 coordination numbers. The index did no better than predicting no change. No formation energy or thermal conductivity was compared.", "properties": {"Young's modulus": {"bar": "missed, with an error in a change of 31%, against a bar of 22% and 143% for predicting no change", "least_change_taken_as_resolved": "37%"}, "dielectric constant κ": {"bar": "missed, with an error in a change of 23%, against a bar of 15% and 40% for predicting no change", "least_change_taken_as_resolved": "27%"}, "mean bond length": {"bar": "missed, with an error in a change of 2.7% among films, against a bar of 2% and 22% for predicting no change", "least_change_taken_as_resolved": "4%"}, "mean coordination number": {"bar": "missed, with an error in a change of 13% (15% among films), against a bar of 10% and 69% for predicting no change", "least_change_taken_as_resolved": "17%"}}, "failed": {"refractive index": "an error in a change of 76%, against a bar of 3.5% and 18% for predicting no change"}}, "atoms_in_the_cell": {"H": 16, "N": 12, "O": 11, "Si": 72}, "density_g_per_cm3": 2.04, "youngs_modulus_gpa": 82.464, "mean_coordination": 3.621, "mean_bond_length_angstrom": 2.141, "formation_energy_ev_per_atom": -0.415, "pressure_gpa": -1.063, "bulk_modulus_gpa": 50.369, "shear_modulus_gpa": 33.6, "hse06_gap_between_levels_at_gamma_ev": 0.951, "failures": ["It gave no response to a field. The electrons didn't reach self-consistency."], "structure_from_the_learned_potential": {"cubic_cell_side_angstrom": 12.47, "positions_angstrom": {"H": [[9.04, 8.649, 9.191], [9.221, 10.961, 8.535], [8.623, 5.067, 4.29], [1.151, 4.736, 0.703], [10.298, 1.809, 10.055], [6.492, 7.579, 8.15], [9.915, 7.143, 4.659], [5.442, 11.675, 0.511], [11.654, 5.942, 1.608], [11.687, 0.082, 1.381], [9.386, 4.622, 6.879], [7.383, 1.736, 7.226], [6.517, 9.731, 10.101], [11.02, 2.45, 5.221], [9.453, 3.026, 3.427], [12.468, 8.7, 0.708]], "N": [[11.415, 2.271, 0.038], [10.936, 2.804, 7.838], [1.054, 4.257, 12.282], [0.418, 1.115, 6.575], [0.009, 0.762, 9.396], [2.559, 0.878, 7.785], [10.62, 4.902, 11.916], [12.167, 3.619, 10.08], [0.314, 5.989, 5.727], [11.405, 5.592, 8.174], [8.97, 4.567, 9.415], [7.926, 5.24, 12.166]], "O": [[0.101, 7.937, 3.731], [9.021, 1.53, 1.357], [11.314, 10.242, 3.226], [8.932, 9.235, 2.762], [7.859, 11.721, 0.664], [10.145, 10.54, 0.809], [9.225, 11.871, 2.896], [8.933, 2.82, 11.531], [9.795, 0.232, 11.716], [8.673, 10.406, 10.989], [6.836, 0.576, 2.588]], "Si": [[11.704, 9.885, 10.308], [3.514, 9.91, 11.723], [1.659, 10.391, 7.841], [11.898, 2.528, 6.41], [2.643, 5.843, 2.84], [0.942, 0.263, 8.041], [3.41, 0.067, 2.59], [5.563, 1.977, 11.904], [0.959, 4.378, 6.19], [2.542, 3.437, 2.927], [5.061, 5.89, 6.117], [0.601, 7.164, 10.514], [2.788, 3.258, 5.239], [9.095, 4.418, 11.176], [0.003, 0.912, 0.44], [9.919, 10.465, 2.438], [4.719, 4.031, 2.529], [10.237, 8.145, 5.733], [1.163, 6.9, 4.474], [2.611, 8.256, 5.641], [8.359, 4.013, 3.263], [3.789, 0.233, 8.824], [6.722, 6.913, 2.354], [10.164, 4.378, 8.105], [9.13, 11.297, 12.229], [11.809, 6.847, 7.012], [0.302, 12.137, 10.799], [2.723, 7.629, 11.294], [5.503, 5.426, 9.765], [5.098, 2.052, 9.548], [3.295, 1.401, 12.02], [3.669, 3.93, 9.567], [7.423, 4.809, 8.516], [11.9, 9.288, 4.429], [4.217, 10.513, 8.105], [2.838, 11.858, 4.761], [2.041, 1.588, 1.496], [5.182, 11.526, 4.898], [2.631, 11.944, 10.8], [5.531, 7.677, 0.528], [4.43, 10.85, 1.225], [4.898, 6.318, 3.788], [5.076, 3.585, 5.988], [2.602, 3.621, 11.665], [7.038, 6.699, 7.072], [9.771, 1.738, 12.388], [4.642, 8.582, 4.636], [5.055, 9.488, 10.012], [1.372, 10.196, 5.532], [0.196, 5.165, 9.346], [11.637, 8.179, 12.055], [6.265, 5.736, 11.905], [2.151, 4.932, 8.112], [11.498, 2.185, 9.349], [8.405, 5.576, 1.395], [5.551, 10.04, 3.105], [9.513, 9.987, 9.615], [4.719, 4.147, 0.23], [6.436, 2.773, 7.749], [4.287, 7.37, 9.5], [10.57, 6.23, 0.616], [7.516, 8.769, 3.485], [5.807, 9.843, 6.392], [11.944, 3.773, 11.785], [3.548, 6.455, 0.685], [6.216, 3.129, 3.996], [0.348, 8.565, 8.609], [5.536, 0.93, 3.52], [8.215, 0.234, 1.92], [3.308, 6.863, 7.41], [7.856, 8.58, 5.846], [2.152, 1.208, 6.112]]}}, "structure_relaxed_by_dft": {"cubic_cell_side_angstrom": 12.47, "positions_angstrom": {"H": [[8.927, 8.699, 9.183], [9.075, 11.015, 8.532], [8.599, 5.069, 4.334], [1.219, 4.724, 0.682], [10.256, 1.834, 10.031], [6.604, 7.588, 8.207], [9.927, 7.08, 4.592], [5.391, 11.722, 0.465], [11.726, 5.962, 1.543], [11.657, 0.072, 1.399], [9.403, 4.633, 6.838], [7.39, 1.7, 7.246], [6.502, 9.887, 10.09], [11.037, 2.482, 5.203], [9.38, 2.988, 3.489], [12.466, 8.728, 0.693]], "N": [[11.42, 2.277, 0.034], [10.95, 2.81, 7.822], [1.091, 4.234, 12.268], [0.42, 1.109, 6.574], [12.444, 0.743, 9.392], [2.543, 0.886, 7.804], [10.641, 4.906, 11.886], [12.195, 3.611, 10.068], [0.35, 5.988, 5.735], [11.423, 5.591, 8.166], [8.978, 4.558, 9.394], [7.94, 5.244, 12.163]], "O": [[0.148, 7.9, 3.701], [9.029, 1.547, 1.373], [11.337, 10.196, 3.193], [8.938, 9.235, 2.778], [7.844, 11.752, 0.697], [10.116, 10.526, 0.795], [9.26, 11.865, 2.904], [8.931, 2.829, 11.536], [9.778, 0.249, 11.728], [8.595, 10.447, 11.001], [6.888, 0.601, 2.684]], "Si": [[11.619, 9.891, 10.269], [3.507, 9.893, 11.728], [1.646, 10.39, 7.873], [11.92, 2.543, 6.397], [2.691, 5.841, 2.82], [0.924, 0.254, 8.042], [3.4, 0.032, 2.636], [5.481, 2.035, 11.964], [0.997, 4.383, 6.211], [2.485, 3.419, 2.927], [5.083, 5.871, 6.152], [0.623, 7.132, 10.543], [2.787, 3.251, 5.235], [9.103, 4.422, 11.163], [12.443, 0.886, 0.436], [9.934, 10.453, 2.428], [4.672, 3.978, 2.52], [10.243, 8.075, 5.679], [1.213, 6.895, 4.485], [2.632, 8.267, 5.65], [8.339, 4.028, 3.286], [3.768, 0.215, 8.833], [6.739, 6.912, 2.335], [10.178, 4.385, 8.076], [9.099, 11.319, 12.24], [11.832, 6.855, 7.015], [0.259, 12.104, 10.785], [2.743, 7.599, 11.282], [5.525, 5.44, 9.739], [5.091, 2.025, 9.57], [3.215, 1.375, 12.037], [3.702, 3.93, 9.561], [7.427, 4.773, 8.492], [11.914, 9.24, 4.405], [4.18, 10.501, 8.109], [2.838, 11.832, 4.8], [2.019, 1.527, 1.539], [5.177, 11.509, 4.946], [2.597, 11.915, 10.812], [5.647, 7.769, 0.469], [4.424, 10.862, 1.216], [4.969, 6.304, 3.821], [5.069, 3.559, 6.012], [2.599, 3.554, 11.597], [7.064, 6.675, 7.104], [9.771, 1.756, 12.399], [4.62, 8.581, 4.561], [5.066, 9.52, 10.023], [1.346, 10.184, 5.558], [0.213, 5.162, 9.344], [11.643, 8.214, 12.024], [6.289, 5.762, 11.887], [2.174, 4.945, 8.127], [11.482, 2.188, 9.342], [8.441, 5.567, 1.396], [5.56, 10.072, 3.085], [9.407, 10.044, 9.61], [4.642, 4.292, 0.24], [6.435, 2.728, 7.762], [4.341, 7.4, 9.498], [10.607, 6.241, 0.581], [7.519, 8.77, 3.485], [5.796, 9.774, 6.376], [11.965, 3.772, 11.777], [3.625, 6.522, 0.678], [6.193, 3.148, 4.001], [0.356, 8.537, 8.636], [5.535, 0.902, 3.56], [8.236, 0.249, 1.955], [3.332, 6.883, 7.427], [7.862, 8.526, 5.838], [2.159, 1.198, 6.122]]}}, "run_times": ["melt and quenches on learned NEPs in LAMMPS, and an anneal on PET-MAD-S 1.6, 6 runs (111 to 114 atoms): 4,731 to 9,011 s each on 4 vCPUs (AMD EPYC).", "r²SCAN+rVV10 relaxation in VASP, 6 runs (111 to 114 atoms): 609 to 2,581 s each on 16 vCPUs (AMD EPYC).", "r²SCAN response to a field in VASP, with no result: 8,087 s on 16 vCPUs (AMD EPYC).", "r²SCAN+rVV10 elastic constants in VASP, 6 runs (111 to 114 atoms): 771 to 1,493 s each on 16 vCPUs (AMD EPYC, Intel Xeon).", "HSE06 levels in VASP, 4 runs (111 to 112 atoms): 106 to 212 s each on 16 vCPUs (AMD EPYC, Intel Xeon).", "r²SCAN optical spectrum in VASP, 4 runs (111 to 112 atoms): 453 to 1,111 s each on 16 vCPUs (AMD EPYC).", "r²SCAN response to a field in VASP, 3 runs (111 to 112 atoms): 1,497 to 3,035 s each on 16 vCPUs (AMD EPYC, Intel Xeon).", "r²SCAN+rVV10 force constants in VASP, 3 runs (111 to 112 atoms): 628 to 1,133 s each on 16 vCPUs (AMD EPYC).", "r²SCAN response to a field in VASP (again, by damped steps, as the Born charges had missed their sum rule), 2 runs (111 to 112 atoms): 3,240 to 5,696 s each on 16 vCPUs (AMD EPYC, Intel Xeon)."]}